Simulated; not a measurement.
{"formula": "Na2AgYF6", "space_group": "P2_1/c", "property": "band gap", "method": {"name": "HSE06, without phonons or spin–orbit coupling, but for the values that name the coupling", "program": "dft"}, "notes": ["Coordinates of k are in the reciprocal axes of the conventional cell."], "values": {"band_gap_eV": 4.8, "gap_type": "indirect", "valence_top_at": "zone-boundary point k = (0.5, 0, 0)", "conduction_bottom_at": "Γ", "least_direct_gap_eV": 4.97, "least_direct_gap_at": "Γ", "band_gap_with_spin_orbit_eV": 4.75}, "structure": {"cell": {"a": 5.833, "b": 5.95, "c": 10.374, "beta": 123.08}, "sites": [["Na", "4e", 0.21, 0.0302, 0.7148], ["Ag", "2a", 0, 0, 0], ["Y", "2d", 0.5, 0, 0.5], ["F", "4e", 0.1492, 0.1697, 0.475], ["F", "4e", 0.2013, 0.7345, 0.3706], ["F", "4e", 0.4413, 0.1436, 0.2918]], "relaxed_in": "r²SCAN", "starting_structure": "a calculated one from the Alexandria database"}, "ground_state": {"method": "r²SCAN", "program": "dft", "energy_above_hull_meV_per_atom": 87, "band_gap_eV": 3.33, "magnetic_order": "none"}, "notes_on_the_results": {"notes": ["The gap with spin–orbit coupling is HSE06's, less the 0.05 eV that the coupling takes from the gap in r²SCAN on this structure."], "on_the_method": {"known_error": "In our tests on ten ionic halides to which it gave 4 to 6 eV, HSE06 was 1.1 to 2.6 eV narrower than the measured band gap."}}, "run_times": {"this_property": ["HSE06 single point with band energies (20 atoms, 24 k-points, bands at 5 k-points): 34 s on 16 vCPUs (Intel Xeon).", "r²SCAN+SOC single point with band energies (20 atoms, 36 k-points, with a search for the band edges over many further k-points): 24 s on 16 vCPUs (Intel Xeon).", "Together these used 15 vCPU-minutes.", "Of these, the runs added for a study of the band edges with spin–orbit coupling (methods run: r²SCAN+SOC) used 6.4 vCPU-minutes.", "A calculation may also rest on runs that weren't added for it."]}}